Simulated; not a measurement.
{"material": "amorphous La₂₉Hf₂₆Al₂₄Zr₂₁ oxynitride with 6% N", "family": "amorphous high-κ oxides", "design": {"base": "Hf", "second": "Al", "second_percent": 24, "third": "La", "third_percent": 29, "fourth": "Zr", "fourth_percent": 21, "nitrogen": 6}, "nominal_atomic_percent": {"Al": 8.94, "Hf": 9.69, "La": 10.8, "N": 3.76, "O": 58.98, "Zr": 7.82}, "method": "One cell of this glass, which learned potentials quenched from the melt and DFT then relaxed. One cell's values scatter about the glass's. Springs kept the hot anions from pairing. So fast a quench leaves more disorder than a real glass has, and the composition may really crystallise or unmix. VASP then calculated the cells in r²SCAN+rVV10 at one k-point, without spin. A cell counts as relaxed if no force is over 0.15 eV/Å. A learned potential proposes how the ions follow a strain or a field, and directions in which it slides are pinned. That can leave one cell's modulus a fifth too high. The moduli are Voigt's averages, an upper bound. Neighbours are counted within 1.32 times the cation's usual distance to its three nearest anions, and their means are over the cations. The mean bond length averages each kind of bond's median. The formation energy is from the elements' crystals and molecules, whose runs had their own cutoff and k-meshes, with no correction. The electrons' responses are plain r²SCAN's. The spectrum is of independent electrons on a finer mesh, with the empty bands raised by HSE06's shift. Tauc's line is fitted where α is 30,000 to 200,000 per cm, and no gap is given where it ends well below the cells' lowest transitions. The index is at 633 nm, from ε∞ in a finite field, with that spectrum's dispersion.", "check_against_measurements": {"summary": "Against measurements on dense films and bulk glasses of oxides and oxynitrides, this method's mean error, and its root-mean-square error in a change, were: density 1% low and 5% (45 cases); Young's modulus 18% low and 21% (29 cases); index 1% high and 3% (34 cases); dielectric constant κ 3% low and 37% (76 cases); Tauc gap 13% low and 23% (31 cases, and 1 with no value). Over amorphous materials of all sorts, they were 1% high and 2% for 50 bond lengths, and 1% high and 13% for 53 coordination numbers. No formation energy or thermal conductivity was compared.", "properties": {"density": {"bar": "met", "least_change_taken_as_resolved": "12%"}, "Young's modulus": {"bar": "missed, with an error in a change of 21% (23% among films), against a bar of 11% and 64% for predicting no change", "least_change_taken_as_resolved": "26%"}, "refractive index": {"bar": "missed, with an error in a change of 4.1% among films, against a bar of 3.5% and 19% for predicting no change", "least_change_taken_as_resolved": "7%"}, "dielectric constant κ": {"bar": "missed, with an error in a change of 37% (45% among films), against a bar of 15% and 90% for predicting no change", "least_change_taken_as_resolved": "57%"}, "Tauc gap": {"bar": "missed, with an error in a change of 23%, against a bar of 9% and 39% for predicting no change", "least_change_taken_as_resolved": "26%"}, "mean bond length": {"bar": "missed, with an error in a change of 2.7% among films, against a bar of 2% and 22% for predicting no change", "least_change_taken_as_resolved": "4%"}, "mean coordination number": {"bar": "missed, with an error in a change of 13% (15% among films), against a bar of 10% and 69% for predicting no change", "least_change_taken_as_resolved": "17%"}}}, "atoms_in_the_cell": {"Al": 9, "Hf": 10, "La": 11, "N": 4, "O": 60, "Zr": 8}, "density_g_per_cm3": 6.583, "youngs_modulus_gpa": 133.096, "mean_coordination": 6.289, "mean_bond_length_angstrom": 2.205, "formation_energy_ev_per_atom": -3.5, "static_dielectric_constant": 20.323, "refractive_index": 2.086, "tauc_gap_ev": 4.263, "bulk_modulus_gpa": 117.418, "shear_modulus_gpa": 50.758, "electronic_dielectric_constant": 4.209, "hse06_gap_between_levels_at_gamma_ev": 4.5, "failures": [], "structure_from_the_learned_potential": {"cubic_cell_side_angstrom": 11.038, "positions_angstrom": {"Al": [[3.317, 3.801, 5.804], [8.473, 2.249, 8.802], [6.461, 6.11, 1.103], [5.064, 6.363, 4.55], [1.239, 7.983, 2.078], [1.01, 8.177, 7.176], [0.124, 1.741, 9.591], [5.975, 1.765, 6.882], [5.615, 0.089, 9.098]], "Hf": [[4.423, 1.466, 4.234], [0.653, 10.783, 1.133], [4.232, 4.507, 1.628], [7.279, 7.668, 9.155], [8.288, 8.9, 2.014], [1.677, 6.545, 4.612], [9.464, 2.011, 5.999], [8.538, 4.325, 0.101], [2.3, 9.817, 9.49], [0.916, 4.607, 0.402]], "La": [[6.954, 10.111, 5.301], [0.26, 4.94, 8.058], [5.093, 9.405, 0.763], [10.637, 9.86, 4.472], [0.516, 2.813, 3.484], [6.16, 4.778, 7.767], [1.947, 0.821, 6.701], [7.309, 3.927, 3.686], [9.594, 10.015, 8.15], [8.727, 6.896, 5.995], [4.687, 8.772, 7.217]], "N": [[10.585, 0.222, 10.509], [4.874, 8.212, 4.753], [1.438, 1.532, 1.769], [5.138, 2.106, 8.673]], "O": [[8.424, 8.808, 3.982], [2.667, 8.004, 8.177], [6.269, 1.301, 4.939], [5.17, 0.62, 10.962], [7.345, 10.422, 1.125], [6.049, 0.022, 7.306], [10.114, 3.803, 6.587], [0.619, 5.074, 3.906], [3.723, 10.925, 5.388], [8.913, 8.564, 10.001], [9.092, 2.539, 4.131], [0.205, 1.139, 5.265], [2.291, 4.294, 1.798], [5.375, 5.54, 2.966], [4.58, 6.19, 0.466], [9.618, 2.67, 10.19], [2.297, 3.368, 7.19], [2.721, 7.488, 3.009], [6.095, 4.206, 0.743], [4.627, 2.624, 2.567], [5.363, 6.961, 8.535], [7.821, 2.4, 0.996], [3.485, 5.455, 5.119], [3.977, 4.759, 8.8], [10.126, 5.389, 10.337], [8.075, 6.13, 8.006], [1.451, 9.704, 2.794], [8.033, 5.304, 1.864], [0.028, 7.615, 8.663], [8.918, 5.473, 4.251], [10.056, 1.474, 8.067], [10.327, 4.108, 1.59], [3.467, 8.464, 10.522], [1.74, 5.893, 10.05], [3.876, 2.975, 0.023], [4.911, 3.04, 6.04], [3.868, 10.535, 8.6], [1.012, 9.948, 7.845], [4.133, 11.0, 2.778], [1.838, 1.164, 9.009], [7.351, 6.162, 10.575], [2.73, 2.537, 4.692], [0.105, 7.571, 3.553], [7.559, 0.897, 9.654], [7.473, 8.63, 7.225], [0.86, 8.774, 0.402], [7.649, 2.433, 7.138], [0.99, 6.462, 6.467], [7.42, 3.589, 9.517], [6.106, 9.398, 9.586], [10.376, 8.607, 6.355], [2.619, 10.747, 0.263], [8.921, 11.006, 5.968], [6.383, 5.669, 5.521], [9.802, 10.548, 2.04], [6.615, 7.825, 1.65], [0.664, 6.441, 1.295], [1.943, 8.694, 5.472], [1.103, 3.319, 9.853], [9.47, 7.498, 1.393]], "Zr": [[10.577, 7.428, 10.556], [3.57, 6.618, 9.705], [6.02, 2.467, 10.658], [3.296, 9.305, 4.053], [10.027, 5.919, 2.677], [3.333, 1.316, 1.252], [3.224, 2.915, 9.041], [8.73, 0.699, 0.411]]}}, "structure_relaxed_by_dft": {"cubic_cell_side_angstrom": 11.017, "positions_angstrom": {"Al": [[3.293, 3.787, 5.78], [8.457, 2.242, 8.788], [6.442, 6.113, 1.123], [5.07, 6.347, 4.538], [1.255, 7.947, 2.071], [1.008, 8.168, 7.152], [0.129, 1.727, 9.571], [5.974, 1.756, 6.853], [5.576, 0.11, 9.081]], "Hf": [[4.435, 1.486, 4.233], [0.664, 10.748, 1.136], [4.222, 4.516, 1.618], [7.259, 7.652, 9.141], [8.268, 8.908, 1.993], [1.684, 6.537, 4.61], [9.449, 1.99, 5.998], [8.513, 4.323, 0.113], [2.262, 9.805, 9.476], [0.907, 4.581, 0.411]], "La": [[6.938, 10.077, 5.297], [0.236, 4.941, 8.06], [5.07, 9.404, 0.755], [10.615, 9.84, 4.467], [0.507, 2.81, 3.486], [6.156, 4.755, 7.752], [1.975, 0.826, 6.691], [7.287, 3.856, 3.637], [9.578, 9.981, 8.146], [8.694, 6.863, 5.968], [4.669, 8.773, 7.231]], "N": [[10.58, 0.187, 10.474], [4.885, 8.201, 4.755], [1.417, 1.527, 1.763], [5.133, 2.121, 8.638]], "O": [[8.404, 8.794, 3.963], [2.64, 7.992, 8.163], [6.298, 1.317, 4.918], [5.132, 0.632, 10.926], [7.323, 10.442, 1.128], [6.036, 0.025, 7.296], [10.082, 3.794, 6.598], [0.632, 5.061, 3.903], [3.747, 10.909, 5.372], [8.875, 8.562, 10.013], [9.081, 2.518, 4.124], [0.21, 1.131, 5.269], [2.289, 4.243, 1.798], [5.386, 5.566, 2.932], [4.56, 6.178, 0.441], [9.597, 2.64, 10.192], [2.277, 3.339, 7.164], [2.737, 7.458, 2.999], [6.094, 4.211, 0.746], [4.659, 2.635, 2.558], [5.355, 6.946, 8.522], [7.804, 2.422, 1.025], [3.486, 5.438, 5.099], [3.933, 4.764, 8.717], [10.11, 5.377, 10.322], [8.086, 6.117, 8.004], [1.466, 9.664, 2.787], [8.023, 5.319, 1.863], [0.022, 7.662, 8.664], [8.912, 5.411, 4.253], [10.033, 1.472, 8.059], [10.294, 4.094, 1.589], [3.465, 8.464, 10.485], [1.722, 5.874, 10.042], [3.88, 2.994, 0.016], [4.871, 2.984, 5.989], [3.834, 10.534, 8.573], [1.004, 9.949, 7.799], [4.129, 10.982, 2.77], [1.833, 1.157, 8.998], [7.332, 6.151, 10.563], [2.717, 2.531, 4.654], [0.115, 7.549, 3.547], [7.537, 0.903, 9.652], [7.458, 8.611, 7.228], [0.889, 8.733, 0.402], [7.638, 2.431, 7.131], [0.993, 6.447, 6.469], [7.417, 3.582, 9.505], [6.074, 9.391, 9.554], [10.354, 8.564, 6.327], [2.617, 10.743, 0.262], [8.906, 10.974, 5.966], [6.368, 5.609, 5.511], [9.789, 10.532, 2.039], [6.599, 7.834, 1.637], [0.665, 6.408, 1.304], [1.94, 8.678, 5.467], [1.09, 3.307, 9.835], [9.463, 7.502, 1.402]], "Zr": [[10.548, 7.409, 10.556], [3.542, 6.61, 9.671], [6.019, 2.469, 10.657], [3.302, 9.297, 4.044], [10.004, 5.903, 2.684], [3.328, 1.331, 1.253], [3.21, 2.915, 9.021], [8.731, 0.717, 0.419]]}}, "run_times": ["melt and quench on the learned potential PET-MAD-S 1.6 (with VASP's single points, to correct its pressure), 6 runs (97 to 102 atoms): 3,882 to 5,061 s each on 4 vCPUs (Intel Xeon).", "r²SCAN+rVV10 relaxation in VASP, 6 runs (97 to 102 atoms): 356 to 609 s each on 16 vCPUs (AMD EPYC, Intel Xeon).", "r²SCAN response to a field in VASP, 4 runs (102 atoms): 2,538 to 3,317 s each on 16 vCPUs (AMD EPYC).", "r²SCAN+rVV10 force constants in VASP, 4 runs (102 atoms): 740 to 1,702 s each on 16 vCPUs (AMD EPYC).", "r²SCAN+rVV10 elastic constants in VASP, 6 runs (97 to 102 atoms): 1,021 to 2,567 s each on 16 vCPUs (AMD EPYC, Intel Xeon).", "HSE06 levels in VASP, 4 runs (102 atoms): 275 to 439 s each on 16 vCPUs (AMD EPYC).", "r²SCAN optical spectrum in VASP, 4 runs (102 atoms): 582 to 1,305 s each on 16 vCPUs (AMD EPYC, Intel Xeon)."]}